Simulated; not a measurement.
{"formula": "La3Si2", "space_group": "P4/mbm", "property": "barrier to an atom's migration", "of": {"atom": "La", "mechanism": "interstitial", "path": "the easiest"}, "method": {"name": "r²SCAN in a supercell, on paths from nudged elastic bands in the learned potential PET-OMat", "program": "The DFT code, with UPET 0.3.1 and ASE 3.30 for the paths", "known_error": "For self-interstitials in our tests, plain r²SCAN was within 0.06 eV of the measured barrier in four pure metals, and 0.8 eV above it in platinum."}, "notes": ["The barrier is the least energy, above the lowest form of one isolated interstitial, at which the hops that were found join into an endless path. The energy to make the interstitial, its binding to other defects, and zero-point motion are left out.", "The supercell has 60 atoms and repeats every 11.2 Å, with the crystal's lattice held. The interstitial is neutral, since the crystal is a metal.", "The potential's own figures and the hops' lengths come from structures that the learned potential PET-OMat relaxed and DFT didn't. The potential was trained on PBE.", "PET-OMat takes no spins as input, and learned mostly from parallel ones.", "An element's sites are numbered in the order in which the structure lists them.", "The search follows a limited number of forms and hops, and can miss a lower path.", "Fixed settings of the search for hops, unless a run says otherwise: BFGS relaxes the defect's forms to 0.015 eV/Å or for 150 steps, whichever comes first. Each hop is first relaxed halfway along, in up to 5 of the roomiest ways past the atoms in between. Only hops that may bear on a barrier, and a few more, get a band, by one of those ways. Another way gets one only if its middle lies below that band's top, so a lower way can be missed. A band starts with 5 to 9 images between its ends, and has springs of 1 eV/Å² and the improved tangent. FIRE moves it to 0.3 eV/Å or for 25 steps, and then, with its top image climbing and looser limits for the others, to 0.04 eV/Å or for 80 steps. A band that passes a resting place is split there. A top image that hasn't settled is then moved on its own, by BFGS. A hop is given up if its ends relax to other places, if over 0.12 eV/Å is left on its top image, or if an atom jumps over 2.2 Å between images. In a larger cell BFGS relaxes each form and saddle to 0.01 eV/Å or for 110 steps, with a saddle kept from moving along its unstable mode, or along its band if none is found. It counts as lost there if its fastest atom's distance to one of its 4 nearest neighbours changes by over 0.3 Å. Any band still running 120 minutes into the search is stopped, and so is any relaxation at 180 minutes.", "Fixed settings of the denser bands in PET-OMat: up to 12 hops that still have no saddle, and may decide the easiest path or the barrier that was asked for, get such bands from two starts, and keep the lower. Those have 7 to 35 images between their ends, whatever number the run has set, and springs of 5 eV/Å². FIRE moves them whole for up to 250 steps, and only then do their top images climb, by BFGS. They are given up 220 minutes into the search, and in this potential the search's other two limits on time are 180 minutes longer than usual.", "Fixed settings of DFT's correction of a hop: it takes up to 10 quasi-Newton steps, which start from the potential's force constants and move no atom over 0.2 Å. They end once the next is predicted to change the energy by under 0.02 eV, or 0.06 after the last that is allowed, and that change is added. A saddle whose first forces reach 0.15 eV/Å (rms) is also tested by a step off it, if any step is left."], "caution": "Some of these results are doubtful; see the notes after them.", "structure": {"cell": {"a": 7.954, "c": 4.471}, "sites": [["La", "2a", 0, 0, 0], ["La", "4h", 0.1763, 0.6763, 0.5], ["Si", "4g", 0.3915, 0.8915, 0]], "relaxed_in": "r²SCAN", "starting_structure": "a calculated one from the Materials Project"}, "values": {"barrier_eV": 0.14, "path_crosses_the_crystal": "in the ab plane", "hops_calculated_in_DFT": [{"between": "form A and form B", "atoms_move_by_Å": [1.22, 1.02], "saddle_above_the_lowest_form_eV": 0.14}, {"between": "form A and form B", "atoms_move_by_Å": [1.49, 1.22], "saddle_above_the_lowest_form_eV": 0.14}], "energy_above_the_lowest_form_eV": {"form A": 0.0, "form B": 0.13}, "neighbours_of_the_atom_that_moves_farthest": {"at_the_limiting_saddle": "4 La at 2.94 to 3.05 Å and 3 Si at 3.02 to 3.32 Å", "nearest_other_atom_there": "La at 3.64 Å"}, "by_the_learned_potential_alone": {"barrier_without_size_correction_eV": 0.17, "energies_along_the_limiting_hop_without_size_correction_eV": [0.0, 0.08, 0.11, 0.13, 0.15, 0.17, 0.15], "limiting_hop_bows_by_Å": 0.4}}, "ground_state": {"method": "r²SCAN", "program": "dft", "energy_above_hull_meV_per_atom": 12, "magnetic_order": "ferromagnetic", "kind_of_order_is_decided_in_this_method": false}, "notes_on_the_results": {"notes": ["In PET-OMat the perfect supercell is slightly unstable: relaxed from small random shifts, its atoms end up to 0.20 Å from their sites, and its energy falls by 1.2 meV per atom, or 0.07 eV in all. The hops are those of the distorted supercell, with one of each kind standing for the rest.", "As the potential relaxes it in this supercell, without DFT, the interstitial can rest in several forms. Form A is at (0.08, 0.19, 0.50), with 4 La at 2.81 to 2.93 Å and 2 Si at 2.94 Å. Form B, which is 0.16 eV higher, is a pair of La atoms 2.91 Å apart, in place of one on a site of La2. Form C, which is 0.40 eV higher, is at (0.19, 0.07, 0.16), with 2 La at 2.82 to 2.88 Å and 3 Si at 2.84 to 3.22 Å. Form D, which is 0.47 eV higher, is at (0.00, 0.50, 0.38), with 4 Si at 2.81 to 3.10 Å and 2 La at 2.85 Å.", "The barrier isn't corrected for the strain between the defect and its periodic copies, which is often worth 0.1 eV. The potential's correction, from a cell of 240 atoms (20.8 Å), wasn't applied, since not every form and saddle could be followed into that cell.", "The supercell's net moment is 4.0 μB with the interstitial at rest, and 3.8 at the saddle. Each was started from one pattern of spins, and other states of the spins or orbitals, which weren't searched, could shift the barrier.", "On the potential's interstitial and saddle, r²SCAN found forces of 0.11 eV/Å (rms). Relaxing them in r²SCAN moved atoms by up to 0.20 Å. That took 2 steps for the interstitial and 2 steps for the saddle.", "Of 22 candidate hops, the potential has a finished band for 14. The search dropped 4 of the 22 beforehand, for lying over about 5 eV halfway or for sliding to another resting place. With no correction for the cell's size, it has the limiting hop's top at 0.17 eV. The lowest hops that this calculation left to the potential are one from form A to form A, of 2.29 Å in the ab plane, with its top at 0.17 eV; one from form B to form B, of 0.89 Å along c, at 0.18 eV; one from form C to form C, of 2.30 Å along ⟨210⟩, at 0.40 eV. Those with no finished band include one from form C to form C, of 2.71 Å along ⟨110⟩, whose roughly relaxed middle lies at 0.78 eV.", "Joining hops into one network in all three directions takes 0.46 eV, by a calculation that rests partly on structures which only the potential relaxed.", "In the supercell the potential has 0.17 eV for the saddle that limits its own easiest path, and on the same structures, with no atom moved, a second potential, MACE-MPA-0, has −0.22 eV.", "The remaining notes are on the crystal's structure and ground state.", "The magnetic order is undecided, since the lowest states are too close to rank with confidence. DFT often gives a metal weak moments that the real one lacks, so this one's may not be real."]}, "run_times": {"this_property": ["The learned potential PET-OMat, relaxations and nudged elastic bands for an interstitial's hops, then single points of the smaller cell in MACE-MPA-0 (61 atoms, at least 14 paths, minima and saddles relaxed again with 241 atoms): 15 min on 16 vCPUs (AMD EPYC).", "The learned potential PET-OMat, finite-difference Hessian to precondition DFT's steps, 4 runs (61 atoms): 47 to 53 s each on 4 vCPUs (AMD EPYC), summing to 3.3 min.", "r²SCAN single point, 13 runs (61 atoms, 36 k-points, spin-polarised): 12 to 84 min each on 16 vCPUs (AMD EPYC), summing to 6.7 h.", "Together these used 112 vCPU-hours."]}}